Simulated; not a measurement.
{"formula": "CuHg2AlSe4", "space_group": "I-4", "property": "point defect", "of": {"defect": "Li on Hg's site", "site": ["Hg", "2c", 0, 0.5, 0.25]}, "method": {"name": "HSE06 supercell at one k-point, with the atoms held where r²SCAN+rVV10 left them after a search in PBEsol, and corrected for its size", "program": "VASP 6.6.1, with our DFT code for the band gap and the permittivities, and pydefect 0.10.1 for the correction", "known_error": "Only two deep acceptors' levels were checked, which were 0.06 and 0.13 eV deeper than measured."}, "notes": ["Only the nearest neighbours are listed, so longer bonds may be left out.", "A shallow level's depth isn't the hybrid's own, since the model takes its mass and permittivity from the study in r²SCAN.", "The remaining notes are on the crystal's structure and ground state.", "r²SCAN+rVV10 puts Cu's and Ag's filled d levels too high, so such a compound's gap is typically 0.6 to 1.1 eV too narrow, and can close."], "caution": "Some of these results are doubtful; see the notes after them.", "values": {"host_band_gap_eV": 0.87, "stable_charges": [0, -1], "transition_levels": [{"charges": "0/-1", "above_valence_band_eV": 0.02, "below_conduction_band_eV": 0.85, "kind": "shallow acceptor"}]}, "structure": {"cell": {"a": 5.887, "c": 11.466}, "sites": [["Cu", "2a", 0, 0, 0], ["Hg", "2b", 0, 0, 0.5], ["Hg", "2c", 0, 0.5, 0.25], ["Al", "2d", 0, 0.5, 0.75], ["Se", "8g", 0.21, 0.2506, 0.8758]], "relaxed_in": "r²SCAN+rVV10", "starting_structure": "a calculated one from the Alexandria database"}, "ground_state": {"method": "r²SCAN+rVV10", "program": "our DFT code", "energy_above_hull_meV_per_atom": 7, "magnetic_order": "none"}, "notes_on_the_results": {"notes": ["Charges from +1 to −1 were calculated, in a supercell of 48 atoms whose images lie 10.9 Å apart. There, at one mean-value k-point, away from Γ, VASP relaxed nine defect structures with PBEsol, and then, with r²SCAN+rVV10, the best at each charge that the defect held. A relaxation stops, often at its first step in the second functional, once it is predicted to gain under 4 meV more in the first or 8 meV in the second, and that gain is counted. One that runs out of steps may have up to 50 meV left. The size correction (after Kumagai and Oba) uses a static permittivity of 16.1 to 18.8 by axis, from our DFT code's perturbation theory with r²SCAN. That functional gives this crystal a direct gap of only 0.18 eV, so the permittivity is a rough one, from a coarse k-mesh that avoids the points of high symmetry. Of two sites it is on the one that is lowest at a charge of −1, by 0.06 eV in PBEsol. Its other charges were started only there, and on another site its levels may differ.", "VASP then ran HSE06 on two of the defect's structures and on the perfect cell, with the atoms held. Those are the states that were stable in r²SCAN or might become so, and the hybrid hasn't tested any other charge. The valence-band top is the perfect cell's highest level, moved by r²SCAN's step from its k-point to the true top, and the gap of 0.9 eV is HSE06's by our DFT code. These values leave out spin–orbit coupling, which narrows the ground state's gap by 0.05 eV.", "As the Fermi level rises through the gap, the defect's charge goes from 0 to −1. (0/−1) is shallow: no deeper state of its hole was found, and a hydrogen-like model with a calculated band mass of 0.49 free-electron masses binds it by roughly 0.023 eV. No positive state was found to be stable in the gap.", "Counting from the valence-band top, the study from r²SCAN+rVV10's energies, in the same gap, has (0/−1) shallow, about 0.023 eV from the valence-band top by a hydrogen-like model.", "At a charge of −1, it has 4 Se at 2.56 Å, where Hg had 4 Se at 2.68 Å.", "In HSE06 some of the charge is in a band at a charge of 0, so that state is left out.", "These further numbers aren't settled. A state at a charge of 0 isn't counted, since some of the charge is in a band. If it is counted, then by HSE06's own states, at 0 and −1, (0/−1) lies 0.14 eV above the valence-band top. The energy of so spread a hole depends on the cell. At its one k-point, the perfect crystal's highest filled level lies 0.10 eV below the valence-band top, and the hole gains up to 0.11 eV by exchange with itself."]}, "run_times": {"this_property": ["Our DFT code, r²SCAN single point, 2 runs (8 atoms): 8 s (4×4×4 k-mesh) and 17 s (200 k-points) on 4 vCPUs (AMD EPYC).", "Our DFT code, r²SCAN single point with band energies, 4 runs (8 atoms): from 13 s (128 k-points, bands at 3 k-points) to 29 s (128 k-points, bands at 97 k-points) on 4 vCPUs (AMD EPYC), summing to 69 s.", "Our DFT code, HSE06 single point with band energies, 2 runs (8 atoms, 75 k-points): 59 s (bands at 1 k-point) and 81 s (bands at 3 k-points) on 16 vCPUs (AMD EPYC).", "Our DFT code, HSE06 single point (8 atoms, 75 k-points): 58 s on 16 vCPUs (AMD EPYC).", "Our DFT code, r²SCAN DFPT permittivity and Born charges with their ground state (8 atoms, 4×4×4 k-mesh): 3.1 min on 16 vCPUs (AMD EPYC).", "Our DFT code, r²SCAN DFPT Γ-point phonons with their ground state (8 atoms, 4×4×4 k-mesh): 12 min on 16 vCPUs (AMD EPYC).", "pydefect, finite-size charge corrections, 9 runs: 2 to 3 s each on 4 vCPUs, summing to 19 s.", "Its runs, timed or not, include those on the perfect crystal, and the semilocal search for the defect's structures."]}}